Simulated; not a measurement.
{"formula": "Na2PaI8", "space_group": "C2/m", "property": "orbital make-up of the electronic states", "method": {"name": "r²SCAN+rVV10, with Löwdin's projections of the states", "program": "our DFT code", "known_error": "In our tests on 61 crystals, our DFT code and VASP agreed within 0.05 eV on a centre and 1 point on a share nine times in ten, but another choice of orbitals often changes a share by 10 to 60% of itself, and typically moves a centre by 0.1 eV, or by 0.3 for an early metal's d and 0.7 for a metal's p."}, "notes": ["Our DFT code projects the states on free atoms' orbitals, made orthogonal by Löwdin's method, and our own script averages over energy, so counts and shares are approximate.", "A shell's centre is the mean energy of the middle 80% of its filled states, over all its element's atoms, and its marks are the means around their 10% and 90% points. Its count includes its share of the bonds, so a formally empty shell has one too.", "Energies are from the Fermi level, and states are counted down to −12 eV, or −17 for Pa 6d and I 5p. A shell may have gaps between its marks, so its centre is a mean and needn't be a level. Weight in a distant band can pull a mark far out, and the centre too.", "In reality the 5f states of Pa are much changed by spin–orbit coupling and by correlation, which are left out, so their figures are only a rough guide.", "Densities of states are of both spins, and are converged to about 5%, except beside narrow peaks and in dips. Those at the Fermi level are averaged over about 0.1 eV, so beside a steep edge they take in its tail.", "The rest of the states lies in shells that aren't named, such as most elements' outer s, or in no orbital, as between the atoms. Most metals' empty p shells aren't projected on, so their neighbours' counts and shares take in part of that weight.", "The d shell of Pa is wide enough to take in part of the neighbours' states, so its weight in the filled states and at the Fermi level can be too high.", "These states are calculated without spin–orbit coupling, which would split I 5p.", "The remaining notes are on the crystal's structure and ground state.", "Few compounds of Pa have been made, so a missing competing phase is likelier than usual."], "caution": "The crystal's structure or ground state is in some doubt; see the notes after the results.", "structure": {"cell": {"a": 12.884, "b": 11.711, "c": 6.647, "beta": 103.15}, "sites": [["Na", "4i", 0.2956, 0, 0.9286], ["Pa", "2a", 0, 0, 0], ["I", "4i", 0.1913, 0, 0.3398], ["I", "4i", 0.4921, 0, 0.7411], ["I", "8j", 0.1033, 0.1782, 0.8003]], "relaxed_in": "r²SCAN+rVV10", "starting_structure": "a calculated one from the Alexandria database"}, "values": {"filled_shells": {"Pa 6d": {"electrons_per_atom": 2.8, "centre_eV": null, "lower_mark_eV": null, "upper_mark_eV": -2.5}, "Pa 5f": {"electrons_per_atom": 1.7, "centre_eV": -2.12, "lower_mark_eV": -2.8, "upper_mark_eV": -1.5}, "I 5p": {"electrons_per_atom": 5.2, "centre_eV": -2.5, "lower_mark_eV": -3.8, "upper_mark_eV": -1.4}}, "states_at_the_fermi_level_per_eV_per_atom": 0.047, "mean_states_per_eV_per_atom_in_ranges_from_the_fermi_level": {"−1.5 to 0 eV": 0.34, "−0.3 to 0 eV": 0.05, "0 to 0.3 eV": 0.05, "0 to 1.5 eV": 0.91}, "shares_at_the_fermi_level_percent": {"I 5p": 64, "Pa 5f": 33, "the rest": 3}, "states_at_the_fermi_level_per_eV_per_atom_of_its_element": {"Pa 6d": 0.0, "Pa 5f": 0.17, "I 5p": 0.041}}, "ground_state": {"method": "r²SCAN+rVV10", "program": "our DFT code", "energy_above_hull_meV_per_atom": 91, "magnetic_order": "none"}, "notes_on_the_results": {"notes": ["Part of Pa 6d lies far down, among the s bands, which pull its lower mark down to −12.8 eV, and can pull its centre too, which comes out at −4.51 eV, so neither is given as a value.", "Within 1.5 eV of the Fermi level the density of states, per eV and atom and averaged over about 0.1 eV, is highest (2.68) at +0.60 eV. It stays above half of that from +0.48 to +0.97 eV. Within 1.5 eV of the Fermi level it is lowest (0.000) at the upper end of that range.", "The remaining notes are on the crystal's structure and ground state.", "In our runs, under 1% of the halogen-rich crystals that began from a measured structure were metals without moments. So the real crystal may distort, split its valences or take moments, and have a gap, though HSE06 seldom opened one in such a metal's own structure."]}, "run_times": {"this_property": ["Our DFT code, r²SCAN+rVV10 single point with density of states (11 atoms, 96 k-points, 640-point k-mesh for the density of states): 2.7 min on 16 vCPUs (Intel Xeon)."]}}